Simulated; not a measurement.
{"formula": "La3Zn2Al7", "space_group": "R-3m", "property": "optical response and colour of a metal", "method": {"name": "r²SCAN", "program": "dft", "known_error": "In our tests on 21 metals, its reflectance near 633 nm missed the measured one by 4 percentage points in the median, but by 19 to 28 in copper, TiN and AuAl₂, and in an earlier test by 38 in VN."}, "notes": ["The spectrum is that of independent particles, without local fields or spin–orbit coupling. The free electrons' damping isn't calculated, but taken as 0.1 eV. The transitions between bands are smeared by 0.1 eV, and their lifetimes, which would smooth peaks and dips, are left out.", "A reflectance is a flat surface's at normal incidence, and the colour is that of its mirror reflection in daylight. They and ε are means over polarisations. The film is free-standing and has that mean ε, and the sunlight is AM1.5G. The sphere is far smaller than the wavelength, and a value for a range is a mean over photon energy.", "r²SCAN misplaces the f levels of La, so the transitions from or to them are unreliable.", "The lowest plasmon is taken as the first energy at which ε₁ rises through zero with an ε₂ under 2, or under 5 if that zero is sharp. The strongest peak of energy loss can lie far higher. Over 8 eV ε₁ often grazes zero, so the plasmon can be many eV wide, and another zero could have counted. Its energy hasn't been tested against measurement."], "structure": {"cell": {"a": 5.69, "c": 26.498}, "sites": [["La", "3a", 0, 0, 0], ["La", "6c", 0, 0, 0.1413], ["Zn", "6c", 0, 0, 0.3352], ["Al", "3b", 0, 0, 0.5], ["Al", "18h", 0.1638, 0.8362, 0.2538]], "relaxed_in": "r²SCAN", "starting_structure": "a calculated one from the Alexandria database"}, "values": {"unscreened_plasma_energy_of_free_electrons_eV": 3.01, "least_unscreened_plasma_energy_over_polarisations_eV": 2.92, "polarisation_of_plasmon_and_onset": "none, as they are those of the mean ε", "lowest_plasmon_eV": 13.19, "interband_onset_eV": null, "reflectance_percent": {"450 nm": 64, "550 nm": 65, "633 nm": 65, "650 nm": 65}, "permittivity_at_633_nm": {"ε1": -6.3, "ε2": 34}, "interband_ε2": {"0.5 eV": 86, "0.75 eV": 60, "1 eV": 54, "1.25 eV": 49, "1.5 eV": 41, "2 eV": 33, "3 eV": 17, "5 eV": 8.1}, "plasmonic_quality_−ε1/ε2_at_633_nm": 0.19, "colour_CIELAB": {"L*": 84, "a*": 0, "b*": 1, "C*": 1}, "sunlight_absorbed_by_an_opaque_piece_percent": 34, "daylight_through_a_10_nm_film_percent": 14, "width_of_hyperbolic_range_eV": 0.0, "absorption_of_a_small_sphere_in_water_um2_per_um3": {"400 to 700 nm": 11, "700 to 1350 nm": 3.3}, "mean_interband_ε2_from_800_to_2500_nm": 55}, "ground_state": {"method": "r²SCAN", "program": "dft", "energy_above_hull_meV_per_atom": 29, "magnetic_order": "none"}, "notes_on_the_results": {"notes": ["The free electrons' plasma energy is 3.01 eV (3.1 across c and 2.9 along c). The mean ε₁ first rises through zero at 0.33 eV, but with an ε₂ of 129 that is too damped to count as a plasmon. The lowest zero that is sharp, or has little loss, is the plasmon at 13.19 eV.", "The mean ε₂ of the transitions between bands is already over 1 at 0.3 eV, the lowest energy that is looked at, so no onset is given. A clear window, in which it stays under 1 just above the plasmon, is looked for only where the plasmon lies under 5 eV.", "At 633 nm, depending on the polarisation, it reflects 63% across c and 68% along c, a contrast of 5 points.", "The absorption of a small sphere of it in water has no strong, clear peak between 0.5 and 5 eV, but rises to 63 μm² per μm³ by 5 eV. The sphere's plasmon needs ε₁ near −3.5 and a small ε₂.", "From 1.28 eV to 1.51 eV, ε₁ is negative for one polarisation and positive for another, and that is the widest of several such stretches. But to count as hyperbolic it has to be larger in size than ε₂ in both, and no such range is 0.05 eV wide. Within that stretch it comes nearest at 1.40 eV, where ε is −5.1 + 45i across c and 5.3 + 48i along c."]}, "run_times": {"this_property": ["r²SCAN single point with independent-particle optics (12 atoms, 256 k-points, 147 bands, k·p interpolation between the k-points): 75 s on 4 vCPUs (AMD EPYC)."]}}